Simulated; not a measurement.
{"formula": "GdScV2O8", "space_group": "I-4m2", "property": "relaxed structure and formation energy", "method": {"name": "r²SCAN", "program": "dft", "known_error": "On oxides and halides in our tests, it missed measured formation enthalpies by 0.07 eV per atom and volumes by 1% on average. Its competing phases and elements may have used any of our builds. Put on one zero, their energies agreed within 0.13 meV per atom in nine of ten, but about one magnetic run in fifty ended in another state."}, "notes": ["A learned potential took the relaxation's first steps, and DFT finished it. No distortion of lower symmetry was looked for, except any that an order of spins or orbitals brings, so the crystal may be unstable against one.", "The hull is built from a list of measured and predicted phases of these elements, in the same method. Most of those were relaxed by a learned potential and then loosely by DFT, which in a few left the potential's cell as it was.", "In our tests the cohesive energies of 22 transition metals missed by 0.4 eV per atom on average, and a compound carries its elements' errors in proportion.", "A label such as V1 counts that element's sites, in the structure's order.", "The formation energy is relative to ferromagnetic hcp Gd, hcp Sc (ferromagnetic in r²SCAN, unlike the real metal; the moments lower that metal by about 40 meV per Sc atom), bcc V and O₂ molecules.", "Our list of phases has no other structure of this formula, so none was compared.", "In a wide-gap oxide of Ti, V, Nb, Ta, Mo or W, the gap in r²SCAN is typically 0 to 15% below the measured edge of absorption, by our tests.", "r²SCAN can choose the wrong magnetic order, or give one to a crystal that really has none."], "caution": "Some of these results are doubtful; see the notes after them.", "values": {"formation_energy_eV_per_atom": -3.169, "energy_above_hull_meV_per_atom": 26, "cohesive_energy_eV_per_atom": 6.51, "band_gap_eV": 3.14, "gap_is_direct": true, "least_direct_gap_eV": 3.14, "density_g_per_cm3": 4.69, "volume_Å3_per_atom": 12.74, "magnetic_order": "ferromagnetic", "kind_of_order_is_decided_in_this_method": false, "net_moment_μB_per_formula_unit": 7.0, "dimensions_of_bonding": 3, "is_polar": false, "nearest_neighbours_Å": {"V–O": 1.7, "Sc–O": 2.22, "Gd–O": 2.28}, "neighbours": {"Gd": "8 O (4 at 2.28 and 4 at 2.46 Å)", "Sc": "8 O (4 at 2.22 and 4 at 2.35 Å) [distorted ScO₈ triangular dodecahedron]", "V1": "4 O at 1.71 Å [VO₄ tetrahedron, angles 104 to 112°]", "V2": "4 O at 1.70 Å [VO₄ tetrahedron, angles 97 to 116°]", "O1": "1 V at 1.71 Å, 1 Sc at 2.22 Å and 1 Gd at 2.46 Å", "O2": "1 V at 1.70 Å, 1 Gd at 2.28 Å and 1 Sc at 2.35 Å"}, "shortest_distances_of_other_pairs_Å": {"Gd–V": 3.1, "Sc–V": 3.1, "Gd–Sc": 3.84, "V–V": 3.84}, "lowest_mixture_of_other_formulas": [{"formula": "GdVO4", "space_group": "I4_1/amd", "share_of_atoms": 0.5, "formation_energy_eV_per_atom": -3.251, "structure_is_from": "the Materials Project"}, {"formula": "ScVO4", "space_group": "I4_1/amd", "share_of_atoms": 0.5, "formation_energy_eV_per_atom": -3.138, "structure_is_from": "the Materials Project"}], "energy_above_that_mixture_meV_per_atom": 26}, "structure": {"cell": {"a": 7.018, "c": 6.208}, "sites": [["Gd", "2a", 0, 0, 0], ["Sc", "2c", 0, 0.5, 0.25], ["V", "2b", 0, 0, 0.5], ["V", "2d", 0, 0.5, 0.75], ["O", "8i", 0.1924, 0, 0.6695], ["O", "8i", 0.3192, 0, 0.0678]], "relaxed_in": "r²SCAN", "before_relaxation": {"source": "a calculated one, made by putting other elements into a structure from the Materials Project or the Crystallography Open Database and relaxing it with the learned potential PET-OMat", "space_group": "I-4m2", "cell": {"a": 7.115, "c": 6.269}, "sites": [["Gd", "2a", 0, 0, 0], ["Sc", "2c", 0, 0.5, 0.25], ["V", "2b", 0, 0, 0.5], ["V", "2d", 0, 0.5, 0.75], ["O", "8i", 0.193, 0, 0.6717], ["O", "8i", 0.3182, 0, 0.0657]]}}, "notes_on_the_results": {"notes": ["The lowest orders that were compared lie within 1 meV per magnetic atom of each other, so in this method the crystal would order only below about 10 K, if at all, unless other pairs of spins couple more strongly.", "Through its 8 O, Gd shares edges with 4 Sc and 2 V, and corners with 4 V. Through its 8 O, Sc shares edges with 4 Gd and 2 V, and corners with 4 V. Through its 4 O, V1 shares edges with 2 Gd, and corners with 4 Sc. Through its 4 O, V2 shares edges with 2 Sc, and corners with 4 Gd.", "The magnetic order is undecided, since the lowest states are too close to rank with confidence.", "The band gap is direct, at Γ. Both edges of the gap belong to the majority spin."]}, "run_times": {"relaxation_and_ground_state": ["r²SCAN single point, 7 runs (spin-polarised): from 13 s (12 atoms, 4×4×4 k-mesh, light settings) to 68 s (48 atoms, 16 k-points, light settings) on 4 vCPUs (Intel Xeon), summing to 4.0 min.", "r²SCAN single point, 2 runs (spin-polarised): 46 s (24 atoms, 128 k-points) and 55 s (48 atoms, 4×4×4 k-mesh) on 16 vCPUs (Intel Xeon).", "r²SCAN relaxation (12 atoms, 4×4×4 k-mesh, spin-polarised, 7 steps): 29 s on 4 vCPUs (Intel Xeon).", "r²SCAN single point with band energies (12 atoms, 256 k-points, bands at 60 k-points, spin-polarised): 16 s on 16 vCPUs (Intel Xeon).", "r²SCAN single point with band energies (12 atoms, 256 k-points, bands at 4 k-points, spin-polarised): 30 s on 4 vCPUs (Intel Xeon).", "Together these used 51 vCPU-minutes."]}}